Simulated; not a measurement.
{"formula": "Ca2Au4Zn5", "space_group": "Fmmm", "property": "plasma frequency and Fermi velocity", "method": {"name": "r²SCAN", "program": "The DFT code and BoltzTraP2 26.3.1", "known_error": "In our tests on 28 metals, its plasma frequencies missed the measured ones by 13% in the median and were mostly too high, most of all in the magnets Fe and FeSn, at 1.7 and 2.6 times the measured."}, "notes": ["BoltzTraP2 interpolated the bands from 2970 irreducible k-points. The sums over the Fermi surface are at 300 K, without spin–orbit coupling. The plasma frequency is Drude's, unscreened. All electrons are taken to have one mean free path λ, which isn't calculated. Correlations that make electrons heavier are left out."], "structure": {"cell": {"a": 5.402, "b": 9.261, "c": 16.976}, "sites": [["Ca", "8i", 0, 0, 0.3619], ["Au", "16m", 0, 0.1611, 0.1284], ["Zn", "4a", 0, 0, 0], ["Zn", "8e", 0.25, 0.25, 0], ["Zn", "8f", 0.25, 0.25, 0.25]], "relaxed_in": "r²SCAN", "starting_structure": "a calculated one from the Alexandria database"}, "values": {"plasma_frequency_eV": 4.9, "rms_fermi_velocity_1e5_m_per_s": 6.03, "resistivity_times_mean_free_path_1e-16_ohm_m2": 13.5, "lowest_plasma_frequency_eV": 4.61, "highest_plasma_frequency_eV": 5.35, "resistivity_times_mean_free_path_along_best_axis_1e-16_ohm_m2": 11.1, "resistivity_times_mean_free_path_along_worst_axis_1e-16_ohm_m2": 15.3}, "ground_state": {"method": "r²SCAN", "program": "dft", "energy_above_hull_meV_per_atom": 23, "magnetic_order": "none"}, "notes_on_the_results": {"notes": ["The plasma frequency is 5.35 eV along c, 4.70 along b and 4.61 along a, with a root mean square of 4.90. On their own k-mesh, these sums have 0.49 states per eV and atom at the Fermi level.", "The resistivity times λ is 11.1 × 10⁻¹⁶ Ω m² along c, 15.1 along a and 15.3 along b, with a harmonic mean of 13.5."]}, "run_times": {"this_property": ["r²SCAN single point with band energies, 11 runs (11 atoms, 240 k-points): from 15 s (bands at 72 k-points) to 43 s (bands at 990 k-points) on 16 vCPUs (AMD EPYC), summing to 5.2 min.", "BoltzTraP2, band interpolation and Boltzmann transport, 5 runs (11 atoms, 5 bands): from 6 s (72 irreducible k-points) to 48 s (2,970 irreducible k-points) on 4 vCPUs (Intel Xeon), summing to 84 s.", "Together these used 88 vCPU-minutes."]}}